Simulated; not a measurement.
{"material": "amorphous Be₀.₆Ge₀.₄O₁.₂N₀.₁₃ on InAs", "family": "amorphous insulators on silicon, germanium and other cubic channels", "design": {"channel": "InAs", "host": "Be", "guest": "Ge", "share": 0.4, "nitrogen": 0.1}, "what": "one periodic stack of amorphous Be₀.₆Ge₀.₄O₁.₂N₀.₁₃ and InAs(001), with two interfaces", "formula": "Be51In48As40Ge34N12O113", "method": "A stack is periodic, with two abrupt interfaces on InAs(001), and has no native oxide, interlayer, hydrogen or fixed charge. Both of the channel's faces end in In. The insulator has just enough extra anions to take the electrons of the faces' cut bonds. The insulator was melted and quenched between the faces by the learned potential PET-MAD, with every mass set to 25 u, under restraints that keep the channel whole, its back bonds free of anions, the anions apart and the film unpolarised. Then r²SCAN relaxed it for up to about eight steps at one k-point, with the channel's inner planes held, and lined up the two sides by the potentials at their atoms. The insulator's edges are medians over 6 cells of the glass alone, which PET-MAD quenched and r²SCAN relaxed. They are from PBE0 with 1/ε∞ of exact exchange, in one snapshot of PET-MAD's zero-point and 300 K vibrations. The channel's edges are HSE06's at r²SCAN's lattice, with the valence edge raised as spin–orbit coupling raises r²SCAN's. The code is our DFT code, but for the channel's lattice and spin–orbit shift and the glass's ε∞, which are VASP's.", "check_against_measurements": {"summary": "This method failed its check, against internal photoemission from one group on 12 channels and photoemission from seven groups on silicon. Between channels, a change in the insulator's conduction edge over the channel's valence edge was 0.68 eV off (root mean square), where 0.5 was allowed and predicting no change gives 0.70. A change of insulator was 0.69 eV off for electrons, against 0.64, and 0.87 for holes, against 0.92. Without silica, both were about twice as far off as predicting no change. Against internal photoemission, the conduction edges of insulators other than silica lay 0.5 eV too low on silicon, on average, and 0.5 eV too high on germanium. Barriers for holes were 0.7 eV too high on average, and Al₂O₃'s and HfO₂'s on silicon 0.9 to 2.3 eV too high. Nine of the alloy channels weren't compared, SiGe among them. The channel's gap, which the barrier for electrons subtracts, is unchecked, as are the density, the permittivity and the bonds.", "properties": {}}, "caveats": ["The potential feels no long-range field, and it sets where the ions near the interface end up, and so the interface's dipole. Melting eight pairs again in r²SCAN moved their mean barriers by up to 0.7 eV, and the standard errors leave that out.", "A stack has a gap if r²SCAN gives it over 0.3 eV at its one k-point. The others are averaged in, and the mean is unsound if they are the majority.", "By our own rule, a cell is partly crystallised if its cations' strongest Bragg peak is over half a perfect crystal's. Glassy ones have 0.15 to 0.4 of it, and some lie between.", "The hybrid's gaps of these glasses can miss those of real films by about 2 eV either way. Silica's is 9.9 eV against a measured 8.9 (Afanas'ev and Stesmans, 2000)."], "this_stack": {"electron_barrier_ev": 2.234, "hole_barrier_ev": 3.467, "r2scan_gap_at_one_k_point_ev": 1.207}, "mean_of_all_stacks": {"electron_barrier_ev": 2.622, "hole_barrier_ev": 3.079, "percent_with_a_gap": 80.0}, "partly_crystallised": false, "strongest_bragg_peak_of_the_cations": 0.119, "mean_atom_of_the_channel_faces": {"bonds_to_insulator_anions": 2.5, "bonds_to_insulator_cations": 0.25, "bonds_along_the_face": 0.0, "share_with_under_four_bonds": 0.0}, "largest_force_left_ev_angstrom": 0.036, "quench_ps": 15.0, "structure_from_learned_potential": {"lattice_angstrom": [[12.219, 0.0, 0.0], [0.0, 12.219, 0.0], [0.0, 0.0, 33.36]], "sites_fractional": [["In", 0.0078, 0.978, 0.454], ["In", 0.2406, 0.2535, 0.4418], ["In", 0.0253, 0.5522, 0.4551], ["In", 0.2674, 0.7179, 0.4676], ["In", 0.5198, 0.039, 0.4536], ["In", 0.7471, 0.246, 0.4439], ["In", 0.4226, 0.482, 0.4757], ["In", 0.7634, 0.7805, 0.4539], ["As", 0.1185, 0.3998, 0.4085], ["As", 0.3805, 0.1332, 0.4048], ["As", 0.1489, 0.863, 0.4147], ["As", 0.3841, 0.6159, 0.4133], ["As", 0.6097, 0.3874, 0.4151], ["As", 0.8899, 0.1209, 0.4096], ["As", 0.621, 0.8866, 0.4107], ["As", 0.8713, 0.6369, 0.4106], ["In", 0.0027, 0.2559, 0.3652], ["In", 0.2501, 0.9982, 0.3658], ["In", 0.0081, 0.7572, 0.3664], ["In", 0.2565, 0.5073, 0.364], ["In", 0.5102, 0.2617, 0.3639], ["In", 0.7535, 0.0039, 0.3653], ["In", 0.5031, 0.7515, 0.3666], ["In", 0.7452, 0.4972, 0.3675], ["As", 0.125, 0.125, 0.3205], ["As", 0.375, 0.375, 0.3205], ["As", 0.125, 0.625, 0.3205], ["As", 0.375, 0.875, 0.3205], ["As", 0.625, 0.125, 0.3205], ["As", 0.875, 0.375, 0.3205], ["As", 0.625, 0.625, 0.3205], ["As", 0.875, 0.875, 0.3205], ["In", 0.0, 0.0, 0.2747], ["In", 0.25, 0.25, 0.2747], ["In", 0.0, 0.5, 0.2747], ["In", 0.25, 0.75, 0.2747], ["In", 0.5, 0.0, 0.2747], ["In", 0.75, 0.25, 0.2747], ["In", 0.5, 0.5, 0.2747], ["In", 0.75, 0.75, 0.2747], ["As", 0.125, 0.375, 0.2289], ["As", 0.375, 0.125, 0.2289], ["As", 0.125, 0.875, 0.2289], ["As", 0.375, 0.625, 0.2289], ["As", 0.625, 0.375, 0.2289], ["As", 0.875, 0.125, 0.2289], ["As", 0.625, 0.875, 0.2289], ["As", 0.875, 0.625, 0.2289], ["In", 0.0, 0.25, 0.1831], ["In", 0.25, 0.0, 0.1831], ["In", 0.0, 0.75, 0.1831], ["In", 0.25, 0.5, 0.1831], ["In", 0.5, 0.25, 0.1831], ["In", 0.75, 0.0, 0.1831], ["In", 0.5, 0.75, 0.1831], ["In", 0.75, 0.5, 0.1831], ["As", 0.125, 0.125, 0.1373], ["As", 0.375, 0.375, 0.1373], ["As", 0.125, 0.625, 0.1373], ["As", 0.375, 0.875, 0.1373], ["As", 0.625, 0.125, 0.1373], ["As", 0.875, 0.375, 0.1373], ["As", 0.625, 0.625, 0.1373], ["As", 0.875, 0.875, 0.1373], ["In", 0.0002, 0.9967, 0.0917], ["In", 0.2445, 0.2543, 0.0905], ["In", 0.0064, 0.4965, 0.09], ["In", 0.2478, 0.7512, 0.0897], ["In", 0.4965, 0.0026, 0.0899], ["In", 0.7483, 0.2513, 0.0936], ["In", 0.4911, 0.5069, 0.0927], ["In", 0.7509, 0.7554, 0.09], ["As", 0.1392, 0.3865, 0.0407], ["As", 0.3777, 0.1388, 0.0453], ["As", 0.1163, 0.8702, 0.0418], ["As", 0.3664, 0.6183, 0.0436], ["As", 0.6125, 0.3732, 0.0516], ["As", 0.8822, 0.1345, 0.0501], ["As", 0.6258, 0.8791, 0.0429], ["As", 0.8839, 0.6311, 0.0435], ["In", 0.9882, 0.2798, 0.0007], ["In", 0.2636, 0.993, 0.0056], ["In", 0.0336, 0.7133, 0.9926], ["In", 0.2809, 0.4981, 0.9814], ["In", 0.4966, 0.2717, 0.9945], ["In", 0.7362, 0.0353, 0.0045], ["In", 0.4892, 0.7499, 0.0019], ["In", 0.7388, 0.504, 0.0117], ["Be", 0.9938, 0.0737, 0.7748], ["Ge", 0.9589, 0.3103, 0.8233], ["O", 0.2176, 0.3881, 0.6419], ["Ge", 0.8154, 0.587, 0.6008], ["O", 0.0979, 0.689, 0.4826], ["N", 0.7914, 0.9775, 0.8737], ["Ge", 0.128, 0.0474, 0.6176], ["O", 0.3164, 0.586, 0.5084], ["O", 0.1385, 0.027, 0.8661], ["O", 0.6533, 0.1842, 0.9785], ["O", 0.1907, 0.221, 0.6932], ["Be", 0.3544, 0.6745, 0.5416], ["O", 0.4468, 0.7636, 0.9388], ["O", 0.022, 0.4672, 0.676], ["O", 0.1919, 0.1321, 0.94], ["O", 0.1985, 0.2222, 0.5378], ["Be", 0.261, 0.5682, 0.7446], ["Be", 0.9499, 0.7726, 0.9032], ["N", 0.8644, 0.876, 0.6596], ["Ge", 0.6704, 0.2038, 0.5979], ["O", 0.0752, 0.0087, 0.6649], ["Ge", 0.4468, 0.4575, 0.5712], ["O", 0.1492, 0.535, 0.7636], ["Ge", 0.8859, 0.0501, 0.9218], ["Be", 0.9009, 0.799, 0.5684], ["O", 0.5488, 0.9792, 0.8512], ["O", 0.4795, 0.1161, 0.7926], ["Be", 0.7937, 0.0105, 0.7568], ["Be", 0.0609, 0.4794, 0.5468], ["O", 0.5058, 0.1471, 0.7015], ["N", 0.2325, 0.6042, 0.6964], ["O", 0.3172, 0.5206, 0.8382], ["Ge", 0.5595, 0.653, 0.6011], ["Be", 0.9746, 0.3452, 0.6772], ["O", 0.2488, 0.7347, 0.5664], ["O", 0.8718, 0.1564, 0.9612], ["Ge", 0.8832, 0.9109, 0.8368], ["Ge", 0.5674, 0.0526, 0.6683], ["O", 0.731, 0.5987, 0.8983], ["Be", 0.7631, 0.9132, 0.689], ["O", 0.836, 0.7835, 0.9202], ["Ge", 0.2038, 0.7111, 0.6613], ["Be", 0.284, 0.314, 0.5283], ["Ge", 0.2877, 0.6626, 0.8383], ["O", 0.9966, 0.2017, 0.5488], ["O", 0.399, 0.1567, 0.8775], ["Ge", 0.677, 0.0405, 0.8418], ["Be", 0.0614, 0.9312, 0.559], ["O", 0.818, 0.5081, 0.6443], ["O", 0.6238, 0.7786, 0.7707], ["Ge", 0.1124, 0.3733, 0.9071], ["Be", 0.9117, 0.7178, 0.8195], ["O", 0.1303, 0.584, 0.9711], ["O", 0.7191, 0.9969, 0.7942], ["O", 0.7005, 0.3472, 0.616], ["Be", 0.0658, 0.7082, 0.5276], ["Be", 0.7347, 0.8443, 0.7717], ["Be", 0.0939, 0.2082, 0.7242], ["Be", 0.9385, 0.548, 0.8006], ["Be", 0.1689, 0.6465, 0.5801], ["Be", 0.8305, 0.3927, 0.6195], ["O", 0.0031, 0.6558, 0.7951], ["O", 0.4704, 0.9418, 0.6528], ["O", 0.6433, 0.1827, 0.8413], ["O", 0.6941, 0.6211, 0.5732], ["O", 0.6219, 0.3919, 0.6938], ["O", 0.3176, 0.3894, 0.5658], ["O", 0.7998, 0.855, 0.5514], ["O", 0.9724, 0.0115, 0.8166], ["Be", 0.0986, 0.2607, 0.5724], ["O", 0.0453, 0.7282, 0.9291], ["O", 0.447, 0.4372, 0.9707], ["Be", 0.9299, 0.2669, 0.9036], ["O", 0.622, 0.5967, 0.9771], ["O", 0.216, 0.9525, 0.791], ["O", 0.6055, 0.5736, 0.642], ["Ge", 0.7088, 0.2961, 0.8181], ["Ge", 0.8507, 0.4502, 0.5198], ["Ge", 0.723, 0.5526, 0.8498], ["O", 0.0081, 0.9711, 0.9324], ["Be", 0.8722, 0.2004, 0.6366], ["Be", 0.8978, 0.111, 0.5652], ["O", 0.8286, 0.3614, 0.9891], ["Be", 0.6789, 0.8371, 0.5367], ["O", 0.9136, 0.3152, 0.6385], ["Be", 0.4351, 0.0224, 0.8838], ["Ge", 0.9388, 0.7538, 0.6604], ["O", 0.1076, 0.3901, 0.5742], ["O", 0.502, 0.5728, 0.9029], ["N", 0.9744, 0.4207, 0.7876], ["N", 0.9801, 0.2744, 0.7172], ["O", 0.6893, 0.9906, 0.666], ["O", 0.8322, 0.8143, 0.8013], ["O", 0.8677, 0.9007, 0.4778], ["Ge", 0.1448, 0.0071, 0.9186], ["O", 0.8143, 0.584, 0.5085], ["Be", 0.5133, 0.6281, 0.8608], ["Ge", 0.1582, 0.5033, 0.6667], ["O", 0.5746, 0.7896, 0.6087], ["Ge", 0.2898, 0.2305, 0.9213], ["O", 0.3497, 0.9649, 0.8525], ["Be", 0.1067, 0.4338, 0.7831], ["Be", 0.2181, 0.4022, 0.5946], ["O", 0.9076, 0.6529, 0.6926], ["Be", 0.2164, 0.0743, 0.7711], ["O", 0.6573, 0.123, 0.4748], ["O", 0.2325, 0.3612, 0.9413], ["Ge", 0.4572, 0.0762, 0.7439], ["Ge", 0.6959, 0.4423, 0.7361], ["N", 0.5317, 0.4329, 0.526], ["O", 0.5185, 0.9524, 0.731], ["O", 0.3131, 0.0807, 0.7363], ["Ge", 0.6017, 0.4298, 0.6452], ["O", 0.0556, 0.2018, 0.8222], ["Be", 0.9297, 0.3741, 0.7437], ["O", 0.429, 0.8592, 0.79], ["O", 0.8388, 0.4485, 0.7207], ["N", 0.2461, 0.7064, 0.7863], ["O", 0.8094, 0.1642, 0.599], ["N", 0.7649, 0.3444, 0.5011], ["O", 0.1941, 0.3529, 0.7997], ["N", 0.4412, 0.605, 0.576], ["O", 0.2981, 0.6089, 0.9291], ["Be", 0.0268, 0.0955, 0.8503], ["O", 0.8181, 0.0667, 0.5297], ["O", 0.4116, 0.7065, 0.8614], ["O", 0.5703, 0.1432, 0.6267], ["O", 0.1054, 0.1586, 0.4634], ["O", 0.7962, 0.2849, 0.9087], ["Ge", 0.3366, 0.9191, 0.6743], ["O", 0.6781, 0.3279, 0.7674], ["O", 0.0157, 0.3066, 0.9387], ["Be", 0.7025, 0.1126, 0.5186], ["O", 0.0798, 0.7809, 0.6548], ["Be", 0.8366, 0.9448, 0.5199], ["O", 0.4037, 0.2088, 0.9499], ["Ge", 0.763, 0.2613, 0.9597], ["O", 0.9517, 0.1415, 0.8868], ["O", 0.7789, 0.9765, 0.9481], ["O", 0.1066, 0.5094, 0.8929], ["Ge", 0.3239, 0.4248, 0.7995], ["O", 0.6705, 0.7403, 0.5057], ["O", 0.8584, 0.4622, 0.575], ["Be", 0.9115, 0.1607, 0.7133], ["O", 0.8848, 0.1162, 0.6694], ["Ge", 0.2914, 0.8412, 0.7728], ["O", 0.2376, 0.92, 0.9422], ["O", 0.3886, 0.8883, 0.9944], ["Ge", 0.0936, 0.1433, 0.5147], ["Be", 0.7306, 0.7164, 0.9133], ["Be", 0.2569, 0.117, 0.6967], ["Be", 0.624, 0.6555, 0.7822], ["Be", 0.4485, 0.9238, 0.8301], ["O", 0.4175, 0.3237, 0.8146], ["O", 0.1822, 0.7011, 0.8698], ["Be", 0.753, 0.8845, 0.9153], ["Ge", 0.9383, 0.9942, 0.6459], ["O", 0.0791, 0.6013, 0.5534], ["O", 0.1764, 0.6007, 0.6238], ["N", 0.9831, 0.0209, 0.5934], ["Be", 0.5326, 0.8579, 0.7618], ["O", 0.84, 0.2376, 0.8134], ["O", 0.4046, 0.0031, 0.4966], ["O", 0.1819, 0.9453, 0.5847], ["Ge", 0.4487, 0.9008, 0.5283], ["O", 0.8371, 0.5977, 0.8224], ["O", 0.6043, 0.6214, 0.8285], ["O", 0.2014, 0.2781, 0.8764], ["O", 0.3257, 0.3391, 0.4865], ["O", 0.7698, 0.9055, 0.7333], ["O", 0.2573, 0.1465, 0.8124], ["Be", 0.2385, 0.0011, 0.8368], ["O", 0.4881, 0.3907, 0.6164], ["Be", 0.1872, 0.2646, 0.6511], ["O", 0.6454, 0.8131, 0.9117], ["Be", 0.7178, 0.6428, 0.526], ["O", 0.958, 0.7985, 0.857], ["Be", 0.7095, 0.3708, 0.8969], ["O", 0.0698, 0.0013, 0.5165], ["O", 0.3959, 0.775, 0.5105], ["O", 0.89, 0.0853, 0.7483], ["O", 0.9911, 0.4479, 0.5072], ["O", 0.3977, 0.898, 0.579], ["Be", 0.8921, 0.5308, 0.6863], ["O", 0.3001, 0.8458, 0.7178], ["O", 0.1038, 0.109, 0.753], ["N", 0.6253, 0.1987, 0.5472], ["O", 0.9778, 0.3549, 0.8721], ["O", 0.6427, 0.3922, 0.9355], ["O", 0.6556, 0.5669, 0.7525], ["Be", 0.1191, 0.6463, 0.7821], ["Be", 0.4874, 0.8764, 0.611], ["O", 0.1477, 0.1954, 0.6139], ["Be", 0.2748, 0.8488, 0.5872], ["O", 0.2945, 0.8119, 0.6402], ["Ge", 0.1552, 0.63, 0.9174], ["Ge", 0.3933, 0.187, 0.8266], ["Be", 0.3745, 0.8874, 0.9473], ["O", 0.8953, 0.7046, 0.6051], ["N", 0.6993, 0.4091, 0.8513], ["O", 0.3545, 0.4872, 0.7547], ["O", 0.0158, 0.8108, 0.5499], ["O", 0.2774, 0.0424, 0.6596], ["Ge", 0.5546, 0.504, 0.945], ["O", 0.5896, 0.9233, 0.5344], ["Be", 0.1766, 0.2448, 0.8285], ["Be", 0.5297, 0.8491, 0.9194], ["O", 0.4602, 0.9548, 0.9212], ["Ge", 0.633, 0.3294, 0.5244], ["Be", 0.4037, 0.6656, 0.9125]]}, "structure_after_r2scan": {"lattice_angstrom": [[12.219, 0.0, 0.0], [0.0, 12.219, 0.0], [0.0, 0.0, 33.36]], "sites_fractional": [["In", 0.0057, 0.9714, 0.4551], ["In", 0.2373, 0.2477, 0.4434], ["In", 0.0246, 0.5444, 0.4566], ["In", 0.266, 0.7089, 0.4703], ["In", 0.5165, 0.0344, 0.456], ["In", 0.7462, 0.2401, 0.4436], ["In", 0.4183, 0.4737, 0.4774], ["In", 0.7618, 0.7735, 0.455], ["As", 0.1175, 0.3948, 0.4094], ["As", 0.3783, 0.128, 0.4066], ["As", 0.1483, 0.8567, 0.4161], ["As", 0.384, 0.6111, 0.415], ["As", 0.608, 0.3832, 0.4163], ["As", 0.8893, 0.1153, 0.4104], ["As", 0.6193, 0.8831, 0.4125], ["As", 0.8707, 0.6302, 0.4119], ["In", 0.0, 0.2524, 0.3654], ["In", 0.2467, 0.9944, 0.3666], ["In", 0.0057, 0.754, 0.3673], ["In", 0.2552, 0.5053, 0.3647], ["In", 0.5063, 0.258, 0.3647], ["In", 0.7503, 0.001, 0.3658], ["In", 0.5011, 0.7494, 0.3673], ["In", 0.7427, 0.4941, 0.3678], ["As", 0.125, 0.125, 0.3205], ["As", 0.375, 0.375, 0.3205], ["As", 0.125, 0.625, 0.3205], ["As", 0.375, 0.875, 0.3205], ["As", 0.625, 0.125, 0.3205], ["As", 0.875, 0.375, 0.3205], ["As", 0.625, 0.625, 0.3205], ["As", 0.875, 0.875, 0.3205], ["In", 0.0, 0.0, 0.2747], ["In", 0.25, 0.25, 0.2747], ["In", 0.0, 0.5, 0.2747], ["In", 0.25, 0.75, 0.2747], ["In", 0.5, 0.0, 0.2747], ["In", 0.75, 0.25, 0.2747], ["In", 0.5, 0.5, 0.2747], ["In", 0.75, 0.75, 0.2747], ["As", 0.125, 0.375, 0.2289], ["As", 0.375, 0.125, 0.2289], ["As", 0.125, 0.875, 0.2289], ["As", 0.375, 0.625, 0.2289], ["As", 0.625, 0.375, 0.2289], ["As", 0.875, 0.125, 0.2289], ["As", 0.625, 0.875, 0.2289], ["As", 0.875, 0.625, 0.2289], ["In", 0.0, 0.25, 0.1831], ["In", 0.25, 0.0, 0.1831], ["In", 0.0, 0.75, 0.1831], ["In", 0.25, 0.5, 0.1831], ["In", 0.5, 0.25, 0.1831], ["In", 0.75, 0.0, 0.1831], ["In", 0.5, 0.75, 0.1831], ["In", 0.75, 0.5, 0.1831], ["As", 0.125, 0.125, 0.1373], ["As", 0.375, 0.375, 0.1373], ["As", 0.125, 0.625, 0.1373], ["As", 0.375, 0.875, 0.1373], ["As", 0.625, 0.125, 0.1373], ["As", 0.875, 0.375, 0.1373], ["As", 0.625, 0.625, 0.1373], ["As", 0.875, 0.875, 0.1373], ["In", 0.0015, 0.9955, 0.0925], ["In", 0.2467, 0.253, 0.0908], ["In", 0.0063, 0.4958, 0.0899], ["In", 0.2476, 0.751, 0.0899], ["In", 0.4971, 0.0016, 0.0899], ["In", 0.7499, 0.25, 0.0936], ["In", 0.4925, 0.5054, 0.0927], ["In", 0.7515, 0.7534, 0.0904], ["As", 0.1399, 0.3845, 0.0417], ["As", 0.3798, 0.1386, 0.0453], ["As", 0.1135, 0.8678, 0.0426], ["As", 0.3647, 0.6164, 0.0451], ["As", 0.6107, 0.3683, 0.052], ["As", 0.8831, 0.1305, 0.0507], ["As", 0.6255, 0.8751, 0.0438], ["As", 0.8816, 0.6284, 0.0438], ["In", 0.9904, 0.2744, 0.0019], ["In", 0.2628, 0.9906, 0.0082], ["In", 0.0282, 0.7135, 0.9934], ["In", 0.2765, 0.4979, 0.9839], ["In", 0.4979, 0.2704, 0.9933], ["In", 0.7365, 0.0292, 0.0062], ["In", 0.4876, 0.7473, 0.0033], ["In", 0.7372, 0.4989, 0.0125], ["Be", 0.9943, 0.0621, 0.7763], ["Ge", 0.9592, 0.3033, 0.8244], ["O", 0.2138, 0.3761, 0.6435], ["Ge", 0.8147, 0.5751, 0.6012], ["O", 0.0963, 0.6809, 0.4846], ["N", 0.7901, 0.9692, 0.8757], ["Ge", 0.1248, 0.0368, 0.6192], ["O", 0.3131, 0.576, 0.5109], ["O", 0.1393, 0.023, 0.8688], ["O", 0.6539, 0.1786, 0.9808], ["O", 0.19, 0.2116, 0.6955], ["Be", 0.3522, 0.6631, 0.544], ["O", 0.443, 0.7617, 0.9406], ["O", 0.0191, 0.4563, 0.6784], ["O", 0.1833, 0.1305, 0.9441], ["O", 0.1964, 0.2111, 0.5402], ["Be", 0.2608, 0.5541, 0.7445], ["Be", 0.9469, 0.767, 0.9044], ["N", 0.8625, 0.8647, 0.6624], ["Ge", 0.6694, 0.1946, 0.599], ["O", 0.0731, 0.9963, 0.6665], ["Ge", 0.4442, 0.4454, 0.5729], ["O", 0.1488, 0.5279, 0.7645], ["Ge", 0.8847, 0.0439, 0.923], ["Be", 0.8992, 0.7882, 0.5704], ["O", 0.5496, 0.9679, 0.852], ["O", 0.484, 0.1165, 0.7931], ["Be", 0.7919, 0.0008, 0.7586], ["Be", 0.0579, 0.4681, 0.5482], ["O", 0.5059, 0.1365, 0.7028], ["N", 0.2349, 0.5891, 0.6968], ["O", 0.3121, 0.5168, 0.841], ["Ge", 0.5568, 0.6405, 0.6034], ["Be", 0.9724, 0.3339, 0.6788], ["O", 0.246, 0.7231, 0.5688], ["O", 0.873, 0.1494, 0.9629], ["Ge", 0.8789, 0.9049, 0.8372], ["Ge", 0.5644, 0.0434, 0.6687], ["O", 0.7268, 0.5921, 0.9003], ["Be", 0.7591, 0.9038, 0.6901], ["O", 0.8344, 0.7752, 0.923], ["Ge", 0.2017, 0.6987, 0.6633], ["Be", 0.2817, 0.3027, 0.5304], ["Ge", 0.2842, 0.659, 0.8402], ["O", 0.9945, 0.1907, 0.5507], ["O", 0.4071, 0.1466, 0.8783], ["Ge", 0.676, 0.0334, 0.844], ["Be", 0.0602, 0.9208, 0.5602], ["O", 0.8176, 0.4974, 0.6452], ["O", 0.6228, 0.7663, 0.7722], ["Ge", 0.1047, 0.3729, 0.9082], ["Be", 0.9103, 0.71, 0.8209], ["O", 0.127, 0.5847, 0.9738], ["O", 0.7239, 0.997, 0.7969], ["O", 0.6992, 0.3351, 0.6192], ["Be", 0.0619, 0.6978, 0.5291], ["Be", 0.7364, 0.8244, 0.7704], ["Be", 0.093, 0.1989, 0.7265], ["Be", 0.9357, 0.5397, 0.8019], ["Be", 0.1647, 0.6356, 0.5815], ["Be", 0.8283, 0.3815, 0.6212], ["O", 0.0019, 0.6469, 0.7969], ["O", 0.467, 0.9318, 0.655], ["O", 0.6434, 0.1757, 0.8455], ["O", 0.692, 0.6128, 0.575], ["O", 0.6158, 0.3801, 0.6963], ["O", 0.3148, 0.3774, 0.568], ["O", 0.7993, 0.8456, 0.5533], ["O", 0.9731, 0.004, 0.8188], ["Be", 0.0961, 0.2496, 0.5742], ["O", 0.0439, 0.7283, 0.9305], ["O", 0.4428, 0.4365, 0.9735], ["Be", 0.9262, 0.2623, 0.9048], ["O", 0.6186, 0.5934, 0.9793], ["O", 0.2171, 0.9474, 0.7942], ["O", 0.6041, 0.5602, 0.6441], ["Ge", 0.7079, 0.2877, 0.821], ["Ge", 0.8495, 0.4411, 0.5206], ["Ge", 0.7202, 0.5445, 0.8518], ["O", 0.007, 0.9668, 0.9349], ["Be", 0.8703, 0.1885, 0.6383], ["Be", 0.8963, 0.1008, 0.5668], ["O", 0.8282, 0.3543, 0.9923], ["Be", 0.6787, 0.8272, 0.5385], ["O", 0.9112, 0.3037, 0.6405], ["Be", 0.4344, 0.0175, 0.8857], ["Ge", 0.9348, 0.7415, 0.6629], ["O", 0.1044, 0.3794, 0.5761], ["O", 0.4976, 0.5699, 0.9051], ["N", 0.9734, 0.413, 0.7886], ["N", 0.9784, 0.2635, 0.7191], ["O", 0.6865, 0.9815, 0.667], ["O", 0.8316, 0.8057, 0.8017], ["O", 0.8668, 0.8925, 0.4795], ["Ge", 0.143, 0.0044, 0.9214], ["O", 0.8185, 0.5783, 0.5129], ["Be", 0.5092, 0.622, 0.8625], ["Ge", 0.1545, 0.492, 0.6675], ["O", 0.569, 0.7754, 0.6143], ["Ge", 0.2771, 0.233, 0.9258], ["O", 0.349, 0.9531, 0.856], ["Be", 0.106, 0.4263, 0.7837], ["Be", 0.2151, 0.3904, 0.5963], ["O", 0.8995, 0.6416, 0.6952], ["Be", 0.2183, 0.0697, 0.7744], ["O", 0.6548, 0.1209, 0.4763], ["O", 0.2212, 0.362, 0.9448], ["Ge", 0.4581, 0.0682, 0.7458], ["Ge", 0.6925, 0.43, 0.7379], ["N", 0.5276, 0.4218, 0.5276], ["O", 0.5184, 0.9433, 0.7345], ["O", 0.3136, 0.0735, 0.7392], ["Ge", 0.5984, 0.417, 0.6471], ["O", 0.0569, 0.1963, 0.825], ["Be", 0.9275, 0.3639, 0.7451], ["O", 0.4279, 0.8486, 0.7927], ["O", 0.8348, 0.4366, 0.722], ["N", 0.2421, 0.702, 0.7889], ["O", 0.8073, 0.1525, 0.601], ["N", 0.7623, 0.339, 0.5006], ["O", 0.1933, 0.3487, 0.8024], ["N", 0.4378, 0.5927, 0.5786], ["O", 0.2951, 0.6066, 0.9314], ["Be", 0.0264, 0.0899, 0.8523], ["O", 0.817, 0.0572, 0.5313], ["O", 0.4091, 0.7024, 0.8631], ["O", 0.568, 0.1345, 0.6276], ["O", 0.1026, 0.1513, 0.4651], ["O", 0.7929, 0.2806, 0.9115], ["Ge", 0.333, 0.9089, 0.6763], ["O", 0.6772, 0.3172, 0.7701], ["O", 0.0095, 0.3051, 0.9401], ["Be", 0.7047, 0.1083, 0.5194], ["O", 0.0766, 0.7675, 0.6605], ["Be", 0.836, 0.9353, 0.5215], ["O", 0.3952, 0.2084, 0.9511], ["Ge", 0.7659, 0.2532, 0.9625], ["O", 0.9499, 0.1365, 0.8885], ["O", 0.7789, 0.9702, 0.95], ["O", 0.099, 0.5098, 0.8954], ["Ge", 0.3233, 0.4197, 0.8027], ["O", 0.67, 0.7317, 0.5072], ["O", 0.8549, 0.4492, 0.5762], ["Be", 0.9117, 0.1483, 0.7147], ["O", 0.8835, 0.1044, 0.6711], ["Ge", 0.2897, 0.8349, 0.775], ["O", 0.2383, 0.9196, 0.9448], ["O", 0.3887, 0.8874, 0.9969], ["Ge", 0.0917, 0.1339, 0.5163], ["Be", 0.7282, 0.7097, 0.9156], ["Be", 0.2565, 0.1076, 0.6995], ["Be", 0.6208, 0.6436, 0.7843], ["Be", 0.4474, 0.9096, 0.8337], ["O", 0.417, 0.3213, 0.8196], ["O", 0.1813, 0.7, 0.8724], ["Be", 0.7524, 0.8777, 0.9172], ["Ge", 0.936, 0.9821, 0.6474], ["O", 0.0746, 0.5904, 0.5549], ["O", 0.169, 0.5911, 0.6254], ["N", 0.9809, 0.0107, 0.5953], ["Be", 0.5315, 0.8483, 0.7645], ["O", 0.8396, 0.2303, 0.8162], ["O", 0.405, 0.9947, 0.4999], ["O", 0.1795, 0.9342, 0.5868], ["Ge", 0.4478, 0.8901, 0.5309], ["O", 0.8351, 0.5895, 0.8245], ["O", 0.6007, 0.6127, 0.8304], ["O", 0.1987, 0.2757, 0.8795], ["O", 0.3222, 0.3303, 0.4888], ["O", 0.7641, 0.8969, 0.7346], ["O", 0.2601, 0.1434, 0.8146], ["Be", 0.2384, 0.9893, 0.8402], ["O", 0.4856, 0.3778, 0.6182], ["Be", 0.1856, 0.2524, 0.653], ["O", 0.6438, 0.8072, 0.9149], ["Be", 0.7175, 0.6349, 0.5278], ["O", 0.9524, 0.7915, 0.8583], ["Be", 0.7033, 0.3634, 0.8998], ["O", 0.0686, 0.9918, 0.5183], ["O", 0.3947, 0.7644, 0.5134], ["O", 0.8915, 0.0716, 0.7495], ["O", 0.9901, 0.4367, 0.5086], ["O", 0.3949, 0.8857, 0.5815], ["Be", 0.8859, 0.5194, 0.6875], ["O", 0.2971, 0.8385, 0.7203], ["O", 0.1045, 0.1014, 0.756], ["N", 0.6284, 0.1922, 0.5484], ["O", 0.9746, 0.3506, 0.8734], ["O", 0.6364, 0.3878, 0.9382], ["O", 0.6541, 0.5544, 0.7552], ["Be", 0.1182, 0.6392, 0.783], ["Be", 0.4844, 0.8643, 0.6135], ["O", 0.1447, 0.1845, 0.6161], ["Be", 0.2721, 0.838, 0.5886], ["O", 0.2906, 0.801, 0.6429], ["Ge", 0.1525, 0.6287, 0.9195], ["Ge", 0.3974, 0.1817, 0.8285], ["Be", 0.3743, 0.8875, 0.9495], ["O", 0.8935, 0.6937, 0.6071], ["N", 0.6957, 0.4011, 0.8541], ["O", 0.3559, 0.4804, 0.7578], ["O", 0.0143, 0.8003, 0.5521], ["O", 0.2749, 0.0329, 0.6626], ["Ge", 0.5505, 0.5016, 0.9469], ["O", 0.5875, 0.9105, 0.5396], ["Be", 0.1781, 0.2393, 0.8306], ["Be", 0.5283, 0.8458, 0.9214], ["O", 0.462, 0.9533, 0.9239], ["Ge", 0.6306, 0.3209, 0.5241], ["Be", 0.4001, 0.6635, 0.9143]]}, "definitions": "The barrier for holes is the channel's valence edge less the insulator's, and that for electrons is the insulator's conduction edge less the channel's. By our own rule, the glass's valence edge passes over one filled level for every 20 anions, which in oxides usually puts it 0.2 to 0.7 eV under the highest, and with nitrogen can put it further. Its conduction edge passes over up to as many empty levels that are spread over fewer than ten atoms.", "run_times": ["r²SCAN and HSE06 on the channel's crystal in our DFT code (8 atoms): 52 s on 16 vCPUs (AMD EPYC).", "melt, quench and vibrations of the glass with PET-MAD, 6 runs (133 atoms): 1,301 to 3,089 s each on 4 vCPUs (AMD EPYC, Intel Xeon).", "r²SCAN relaxation of the glass in our DFT code, 6 runs (133 atoms): 210 to 521 s each on 16 vCPUs (AMD EPYC, Intel Xeon).", "levels of the glass in our DFT code, once with HSE06 and twice with dielectric-dependent PBE0, 6 runs (133 atoms): 269 to 486 s each on 16 vCPUs (AMD EPYC, Intel Xeon).", "melt and quench of the insulator on the channel with PET-MAD, 10 runs (298 atoms): 1,606 to 2,785 s each on 16 vCPUs (AMD EPYC).", "r²SCAN relaxation of the stack in our DFT code, 10 runs (298 atoms): 265 to 815 s each on 16 vCPUs (AMD EPYC, Intel Xeon)."]}